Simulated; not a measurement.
{"material": "amorphous Sb₃₄In₁₄S₅₂", "family": "infrared chalcogenide glasses", "design": {"base": "S", "second": "In", "second_percent": 14, "third": "Sb", "third_percent": 34, "fourth": null, "fourth_percent": 0}, "nominal_atomic_percent": {"In": 14.0, "S": 52.0, "Sb": 34.0}, "method": "A learned potential (a NEP) cooled 6 melts of about 100 atoms (starting temperature 1200 K) at 0.7 to 6.3 K/ps, under 0.3 GPa, and another, PET-MAD, annealed them. r²SCAN+rVV10 then relaxed each glass's atoms and volume at 0 K. The melts were cooled under a load, which was chosen to bring six trial glasses near their measured densities. So fast a quench leaves more disorder than a real glass has, and the composition may really crystallise or unmix. VASP then calculated the cells in r²SCAN+rVV10 at one k-point, without spin. A cell counts as relaxed if no force is over 0.15 eV/Å. A learned potential proposes how the ions follow a strain or a field, and directions in which it slides are pinned. That can leave one cell's modulus a fifth too high. The moduli are Voigt's averages, an upper bound. Neighbours are counted within 0.4 Å of the sum of their covalent radii but not across four-membered rings, and their means are over the atoms. The mean bond length averages each kind of bond's median. The formation energy is from the elements' crystals and molecules, whose runs had their own cutoff and k-meshes, with no correction. The electrons' responses are plain r²SCAN's. The spectrum is of independent electrons on a finer mesh, with the empty bands raised by HSE06's shift. Tauc's line is fitted where α is 100,000 to 400,000 per cm. The index is at 1550 nm, from that spectrum alone. The index leaves out the defects' absorption, below the Tauc gap or under 0.25 eV in r²SCAN. A nearly gapless cell's index can be a fifth from the others'.", "check_against_measurements": {"summary": "Against measurements on chalcogenide films and glasses, this method's mean error, and its root-mean-square error in a change, were: density 3% low and 4% (32 cases, and 1 with no value); Young's modulus 14% low and 20% (32 cases); index 7% high and 11% (18 cases); dielectric constant κ 4% high and 24% (8 cases, and 2 with no value); Tauc gap 22% low and 29% (27 cases). Over amorphous materials of all sorts, they were 1% high and 2% for 50 bond lengths, and 1% high and 13% for 53 coordination numbers. Between like materials the Tauc gap did no better than predicting no change. There were too few cases to judge dielectric constant κ. No formation energy or thermal conductivity was compared.", "properties": {"density": {"bar": "met", "least_change_taken_as_resolved": "10%"}, "Young's modulus": {"bar": "missed, with an error in a change of 20%, against a bar of 13% and 44% for predicting no change", "least_change_taken_as_resolved": "22%"}, "refractive index": {"bar": "missed, with an error in a change of 11%, against a bar of 3.5% and 22% for predicting no change", "least_change_taken_as_resolved": "13%"}, "mean bond length": {"bar": "missed, with an error in a change of 2.7% among films, against a bar of 2% and 22% for predicting no change", "least_change_taken_as_resolved": "4%"}, "mean coordination number": {"bar": "missed, with an error in a change of 13% (15% among films), against a bar of 10% and 69% for predicting no change", "least_change_taken_as_resolved": "17%"}}, "failed": {"Tauc gap, between like materials": "an error in a change of 29%, against a bar of 9% and 24% for predicting no change"}}, "remarks": ["Tauc's line is fitted to the cells' mean r²SCAN spectrum of independent electrons, raised by that much, where α is 100,000 to 400,000 cm⁻¹."], "density_g_per_cm3": {"mean": 4.646, "standard_error": 0.018, "cells": 6}, "youngs_modulus_gpa": {"mean": 31.75, "standard_error": 1.0, "cells": 6}, "refractive_index": {"mean": 3.565, "standard_error": 0.074, "cells": 4}, "static_dielectric_constant": {"mean": 26.066, "standard_error": 0.162, "cells": 2}, "tauc_gap_ev": {"mean": 0.897, "standard_error": 0.08, "cells": 4}, "mean_coordination": {"mean": 3.117, "standard_error": 0.03, "cells": 6}, "mean_bond_length_angstrom": {"mean": 2.609, "standard_error": 0.006, "cells": 6}, "formation_energy_ev_per_atom": {"mean": -0.295, "standard_error": 0.003, "cells": 6}, "reuss_lower_bound_on_youngs_modulus_gpa": 29.885, "neighbours": {"In": {"S": {"number": 4.738, "median_distance_angstrom": 2.619}, "Sb": {"number": 0.107, "median_distance_angstrom": 2.961}}, "S": {"In": {"number": 1.276, "median_distance_angstrom": 2.619}, "Sb": {"number": 1.343, "median_distance_angstrom": 2.507}}, "Sb": {"In": {"number": 0.044, "median_distance_angstrom": 2.961}, "S": {"number": 2.054, "median_distance_angstrom": 2.507}, "Sb": {"number": 1.069, "median_distance_angstrom": 2.936}}}, "spectrum": {"note": "Near and below the gap it includes the defect states that so fast a quench leaves.", "photon_energy_ev": [0.4, 0.9, 1.4, 1.9, 2.4, 2.9, 3.4, 3.9], "epsilon_2": [0.0, 1.779, 3.794, 4.999, 7.168, 9.395, 11.311, 12.171]}, "notes_on_the_results": {"remarks": ["3 of the 6 melts showed Bragg peaks at first, and ended amorphous only when cooled again, faster.", "Cell 1 gave no response to a field. Its ε∞ was very uneven or far too large, as a level in the gap can make it, and is left out.", "Cell 3 gave no response to a field. Its ε∞ was very uneven or far too large, as a level in the gap can make it, and is left out.", "HSE06's highest filled and lowest empty levels at Γ, which may be a defect's, lie 0.91, 0.85, 0.63, 0.79 eV apart in the cells. It puts the six levels on each side of the gap 0.35 eV further apart, on average, than r²SCAN does.", "The cells' own indices are 3.621, 3.462, 3.742, 3.426, and those cells' mean density is 4.669 g/cm³."]}, "run_times": ["melt and quench on a learned NEP in LAMMPS, and an anneal on PET-MAD-S 1.6, 6 runs (100 atoms): 1,107 to 1,873 s each on 4 vCPUs (AMD EPYC).", "r²SCAN+rVV10 relaxation in VASP, 6 runs (100 atoms): 739 to 1,896 s each on 16 vCPUs (AMD EPYC).", "r²SCAN response to a field in VASP, 4 runs (100 atoms): 1,490 to 3,519 s each on 16 vCPUs (AMD EPYC, Intel Xeon).", "r²SCAN+rVV10 force constants in VASP, 4 runs (100 atoms): 483 to 1,017 s each on 16 vCPUs (AMD EPYC).", "r²SCAN+rVV10 elastic constants in VASP, 6 runs (100 atoms): 685 to 1,994 s each on 16 vCPUs (AMD EPYC).", "HSE06 levels in VASP, 4 runs (100 atoms): 157 to 176 s each on 16 vCPUs (AMD EPYC).", "r²SCAN optical spectrum in VASP, 4 runs (100 atoms): 384 to 606 s each on 16 vCPUs (AMD EPYC)."]}